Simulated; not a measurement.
{"property": "binding of a point defect to a dislocation", "host": "SiC", "host_structure": "zinc-blende", "dislocation": "90° Shockley partial", "burgers_vector": "1/6⟨112⟩, 1.78 Å long", "line": "⟨110⟩", "glide_plane": "{111}", "core": "Si core", "form": "glide set, with the double-period reconstruction", "defect": "C in place of Si", "series": ["Substitutes for Si, and its vacancy, at the 90° Shockley partial (Si core; double period) in 3C-SiC, by defect", "C in place of Si at the dislocations of 3C-SiC, by dislocation"], "definition": "The defect's energy in the perfect crystal less that at its best place found at the core, each over the same cell without it, so that a positive value means attraction. The defect is defined by the atoms added and removed, and may take any shape. The main value has the Fermi level at the middle of each method's own gap, and on each side the charge that HSE06 makes stable there, among those found. The cores' own bands keep their filling.", "cell": "A periodic cell of 576 atoms, 12.3 Å long along the line, has two straight dislocations of opposite sign, joined by a ribbon of intrinsic stacking fault. Each lies 15 Å from the nearest other, and the cell was strained to cancel its mean stress, except along the line. The two cores are chemically unlike. One dislocation takes the defect.", "method": "Plane-wave PAW DFT in our DFT code, at 0 K, with no vibrations or spin–orbit coupling. Every run has a cutoff of 330 eV (the middle of its fade, and below the program's default for many elements) and Gaussian smearing of 0.01 eV. r²SCAN relaxed the structures, at its own lattice. The values in HSE06 and a dielectric-dependent r²SCAN hybrid (15.3% exact exchange, which is 1/ε∞ in r²SCAN) are single points on those. Each supercell's energy follows our DFT code's search for lower electronic states, magnetic ones included. The reference is a perfect supercell of 576 atoms with the same length along the line. Forces are under 0.02 eV/Å, at the k-point (¼, ¼, ¼). Charged cells have Kumagai and Oba's correction, with r²SCAN's static permittivity (a mean of 9.8), and the two cells are aligned by the potential at the atoms farthest from the cores. A charge counts only where our own test finds its carriers bound to the defect, and not spread through the cell or along a core. A carrier that only a hybrid's own relaxation would trap is missed.", "search": "At the core the learned potential PET-MAD made 64 relaxations, from unlike sites and from random leaps. At each charge of the main search another learned potential relaxed 44 starts. DFT relaxed 28 structures: the lowest of those and some sites picked for their strain or bonding, and at other charges its own lowest and some with a bond opened. The perfect crystal was searched likewise, with 6 in DFT.", "known_errors": "This kind of calculation missed its small check against measurements. In Si, r²SCAN binds neutral O 44% and neutral B 90% more strongly than measured, and neutral Au 53% more weakly, though measurements average over sites. A weaker check of sites, mostly against images of nitride alloys, passed with 9 of 10: in eight cases in GaN, AlN and diamond (four from one experiment) r²SCAN puts the solute on the observed side of the core, as its size alone would, and in GaN it picks the dislocation that gathers more Al, but not the one that gathers more Mg. Binding energies in other hosts, and the charge levels, are unchecked. In 15 repeats, a cell with 1.8 times the atoms changed r²SCAN's binding by 0.025 eV (3%) on average, and by up to 0.08 eV (20%) for a charged dopant in GaAs. In 5, a longer line changed it by 0.016 eV (1%) on average. In 29 random cases, two searches from different seeds, one twice as wide and neither with exchanges of atoms, gave main values within 0.05 eV in 25. For a vacancy and an interstitial in SiC they differed by 0.6 and 0.7 eV (19 and 66%). In 6 cases the energy at some charge differed by over 0.1 eV, so the other charges and the levels are less sure. On 67 bindings in 14 semiconductors, r²SCAN in VASP differed by 0.024 eV (2%) on average, and at most by 0.18 eV (43%), for Cu in InP. That leaves out five in which VASP ended in another spin state, and those in which it gave no value. In 58 tests of r²SCAN, PBEsol and RPBE on small cells, these settings gave forces within 0.5% of those at 600 eV with the default cores.", "charge": {"at_the_core": 0, "in_the_perfect_crystal": 0}, "binding_energy_eV": {"r²SCAN": 1.51, "HSE06": 1.44, "dielectric-dependent r²SCAN hybrid": 1.53}, "agreement": "All find attraction. They span 0.09 eV, or 6% of their mean size.", "by_charge": {"+3": {"r²SCAN at the core": "3 C at 1.51–1.52 Å, 1.0 μB, but not stable while the clean core is neutral, so the core itself may hold these carriers", "r²SCAN in the perfect crystal": "not calculated"}, "+2": {"r²SCAN at the core": "3 C at 1.51–1.52 Å, 0.0 μB", "r²SCAN in the perfect crystal": "leaves holes in a band"}, "+1": {"r²SCAN at the core": "3 C at 1.55–1.58 Å, 1.0 μB", "r²SCAN in the perfect crystal": "not calculated"}, "0": {"r²SCAN at the core": "3 C + 1 Si at 1.63–2.11 Å, 0.0 μB", "r²SCAN in the perfect crystal": "4 C at 1.68 Å, 0.0 μB", "binding_eV": {"r²SCAN": 1.51, "HSE06": 1.44}}, "−2": {"r²SCAN at the core": "leaves electrons in a band", "r²SCAN in the perfect crystal": "leaves electrons in a band"}}, "charge_levels": {"about": "Transitions between the charges that count, in eV above the perfect crystal's valence edge, so with no shallow, hydrogen-like ones. HSE06 has only the charges that r²SCAN makes stable in or near its gap, at the core or in the crystal. The core's are given only within the window in which the clean core stays neutral, as judged by the clean array's bands and by opening a bond to trap two carriers.", "r²SCAN": {"crystal's_gap": 1.72, "in_the_perfect_crystal": "none found", "window": [0.52, 1.72], "at_the_core": {"+2/0": 0.63}, "binding_eV_with_the_Fermi_level_at_the_window's_ends": [1.73, 1.51]}, "HSE06": {"crystal's_gap": 2.23, "in_the_perfect_crystal": "none found", "window": [0.64, 2.23], "at_the_core": {"+2/0": 0.98}, "binding_eV_with_the_Fermi_level_at_the_window's_ends": [2.13, 1.44]}}, "by_place": {"about": "r²SCAN's binding at each unlike place that it relaxed, with the charge 0 there and in the perfect crystal.", "columns": ["x from the core's middle (Å)", "y", "the clean site's volume (% over the crystal's)", "nearest atoms", "binding (eV)"], "rows": [[-0.7, 0.9, 10.9, "3 C + 1 Si at 1.63–2.11 Å", 1.51], [2.2, 0.8, 13.9, "3 C + 1 Si at 1.62–2.09 Å", 1.49], [-2.7, 0.8, 13.0, "3 C + 1 Si at 1.63–2.09 Å", 1.38], [-1.2, 3.2, -5.2, "4 C at 1.61–1.67 Å", 0.79], [6.9, -7.0, 0.2, "4 C at 1.68–1.69 Å", -0.03, "between the dislocations"]]}, "structures_in_r²SCAN": {"about": "Of the main states. Atoms are given in Å from the guest, with z along the line, and at the core y normal to {111}. The crystal's nearest neighbours are 1.89 Å apart. A Löwdin charge depends on its basis, and suits only a comparison of the two places.", "clean_core": {"period_ang": 6.16, "in_6.16_ang_of_line": {"rings_of_3_4_5_or_7_atoms": {"5": 4, "7": 8}, "atoms_without_their_four_usual_neighbours": {"Si bonded to 3 C and 1 Si": 4}}, "shortest_and_longest_bonds_ang": {"Si–C": [1.84, 2.04], "Si–Si": [2.34, 2.34]}, "least_and_greatest_bond_angle_deg": [94, 134]}, "at_the_core": {"ang_from_the_core's_middle": 1.1, "side": "the extra half-plane's (compressed)", "clean_site's_Voronoi_volume_percent_over_the_crystal's": 10.9, "clean_site's_neighbours": {"C": 3, "Si": 1}, "electron's_potential_energy_at_the_clean_site_over_the_far_atoms'_eV": 0.28, "nearest_atoms": "3 C + 1 Si at 1.63–2.11 Å", "ang_off_its_site": 0.09, "host_atoms_that_moved_over_0.3_bonds": 0, "Lowdin_charge_e": -0.14, "moment_added_to_the_cell_muB": 0.0, "atoms": ["C 0.00 0.00 0.00", "C 0.87 -0.73 -1.17", "C 0.35 1.57 0.27", "C -0.19 -0.76 1.50", "Si -1.89 -0.06 -0.94", "Si -0.45 2.36 -1.22", "Si -1.96 -0.20 1.91", "Si 0.52 -2.62 -1.18", "Si 2.75 -0.21 -1.11", "Si -0.46 2.32 1.84", "C -2.84 -0.85 0.43", "C -2.19 1.76 -1.16", "Si 0.73 -0.05 -3.02", "Si 0.76 -0.06 3.02", "Si 2.12 2.27 0.36", "Si 0.28 -2.66 1.80", "C 0.40 1.77 -2.78", "C -2.18 1.69 1.91"]}, "in_the_perfect_crystal": {"nearest_atoms": "4 C at 1.68 Å", "ang_off_its_site": 0.0, "host_atoms_that_moved_over_0.3_bonds": 0, "Lowdin_charge_e": 0.11, "moment_added_to_the_cell_muB": 0.0, "relaxation_volume_from_the_cell's_pressure_ang3": -9.7, "atoms": ["C 0.00 0.00 0.00", "C 0.00 1.68 0.00", "C -1.58 -0.56 0.00", "C 0.79 -0.56 1.37", "C 0.79 -0.56 -1.37", "Si -0.88 2.46 1.52", "Si -0.88 2.46 -1.52", "Si -2.61 0.01 1.52", "Si -2.61 0.01 -1.52", "Si 1.76 2.46 0.00", "Si -1.73 -2.48 0.00", "Si 2.63 0.01 1.50", "Si 2.63 0.01 -1.50", "Si 0.87 -2.48 1.50", "Si 0.87 -2.48 -1.50", "Si -0.01 0.01 3.03", "Si -0.01 0.01 -3.03"]}}, "run_times": ["r²SCAN relaxation of the host alone in the dipole's cell, with a search for lower electronic states, in our DFT code (576 atoms): 19 s on one H100.", "a search of a defect's sites and shapes, with the learned potential PET-MAD, 2 runs (576 atoms): 166 to 348 s each on 16 vCPUs (AMD EPYC).", "r²SCAN relaxation of the defect in the dipole's cell, with a search for lower electronic states, in our DFT code, 28 runs (576 atoms): 18 to 59 s each on one H100.", "relaxations with a learned potential, and not DFT, 8 runs (576 atoms): 4 to 14 s each on one shared H100.", "HSE06 single point of the defect in the dipole's cell, with a search for lower electronic states, in our DFT code, 3 runs (576 atoms): 28 to 31 s each on one H100.", "HSE06 single point of the host alone in the dipole's cell, with a search for lower electronic states, in our DFT code (576 atoms): 29 s on one H100.", "r²SCAN relaxation of carriers that the clean core traps, in the dipole's cell, with a search for lower electronic states, in our DFT code, 2 runs (576 atoms): 20 to 21 s each on one H100.", "HSE06 single point of carriers that the clean core traps, in the dipole's cell, with a search for lower electronic states, in our DFT code (576 atoms): 29 s on one H100.", "dielectric-dependent r²SCAN hybrid single point of the defect in the dipole's cell, with a search for lower electronic states, in our DFT code (576 atoms): 38 s on one H100.", "dielectric-dependent r²SCAN hybrid single point of the host alone in the dipole's cell, with a search for lower electronic states, in our DFT code (576 atoms): 43 s on one H100.", "r²SCAN relaxation of the host alone in the perfect supercell, with a search for lower electronic states, in our DFT code (576 atoms): 245 s on 16 vCPUs (AMD EPYC).", "r²SCAN relaxation of the defect in the perfect supercell, with a search for lower electronic states, in our DFT code, 6 runs (576 atoms): 17 to 28 s each on one H100.", "HSE06 single point of the defect in the perfect supercell, with a search for lower electronic states, in our DFT code (576 atoms): 29 s on one H100.", "HSE06 single point of the host alone in the perfect supercell, with a search for lower electronic states, in our DFT code (576 atoms): 29 s on one H200.", "dielectric-dependent r²SCAN hybrid single point of the defect in the perfect supercell, with a search for lower electronic states, in our DFT code (576 atoms): 39 s on one H100.", "dielectric-dependent r²SCAN hybrid single point of the host alone in the perfect supercell, with a search for lower electronic states, in our DFT code (576 atoms): 36 s on one H200."]}